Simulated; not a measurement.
{"formula": "Ti2Pd5Cu", "space_group": "I4/mmm", "property": "orbital make-up of the electronic states", "method": {"name": "r²SCAN, with Löwdin's projections of the states", "program": "our DFT code", "known_error": "In our tests on 61 crystals, our DFT code and VASP agreed within 0.05 eV on a centre and 1 point on a share nine times in ten, but another choice of orbitals often changes a share by 10 to 60% of itself, and typically moves a centre by 0.1 eV, or by 0.3 for an early metal's d and 0.7 for a metal's p."}, "notes": ["Our DFT code projects the states on free atoms' orbitals, made orthogonal by Löwdin's method, and our own script averages over energy, so counts and shares are approximate.", "A shell's centre is the mean energy of the middle 80% of its filled states, over all its element's atoms, and its marks are the means around their 10% and 90% points. Its count includes its share of the bonds, so a formally empty shell has one too.", "Energies are from the Fermi level, and states are counted down to −12 eV, or −17 for Ti 3d. A shell may have gaps between its marks, so its centre is a mean and needn't be a level. Weight in a distant band can pull a mark far out, and the centre too.", "Densities of states are of both spins, and are converged to about 5%, except beside narrow peaks and in dips. Those at the Fermi level are averaged over about 0.1 eV, so beside a steep edge they take in its tail.", "The rest of the states lies in shells that aren't named, such as most elements' outer s, or in no orbital, as between the atoms. Most metals' empty p shells aren't projected on, so their neighbours' counts and shares take in part of that weight.", "The remaining notes are on the crystal's structure and ground state.", "r²SCAN can give a metal moments that are too large, or that the real one lacks, and can choose the wrong order."], "caution": "The crystal's structure or ground state is in some doubt; see the notes after the results.", "structure": {"cell": {"a": 5.554, "c": 7.528}, "sites": [["Ti", "4c", 0, 0.5, 0], ["Pd", "2a", 0, 0, 0], ["Pd", "8f", 0.25, 0.25, 0.25], ["Cu", "2b", 0, 0, 0.5]], "relaxed_in": "r²SCAN", "starting_structure": "a calculated one from the Alexandria database"}, "values": {"filled_shells": {"Ti 3d": {"electrons_per_atom": 2.7, "centre_eV": -2.84, "lower_mark_eV": -5.6, "upper_mark_eV": -0.2}, "Pd 4d": {"electrons_per_atom": 9.3, "centre_eV": -3.97, "lower_mark_eV": -5.7, "upper_mark_eV": -2.0}, "Cu 3d": {"electrons_per_atom": 9.7, "centre_eV": -3.35, "lower_mark_eV": -4.8, "upper_mark_eV": -2.2}}, "states_at_the_fermi_level_per_eV_per_atom": 0.64, "mean_states_per_eV_per_atom_in_ranges_from_the_fermi_level": {"−1.5 to 0 eV": 0.38, "−0.3 to 0 eV": 0.44, "0 to 0.3 eV": 1.08, "0 to 1.5 eV": 1.33}, "shares_at_the_fermi_level_percent": {"Ti 3d": 67, "Pd 4d": 15, "Cu 3d": 2, "the rest": 16}, "states_at_the_fermi_level_per_eV_per_atom_of_its_element": {"Ti 3d": 1.72, "Pd 4d": 0.16, "Cu 3d": 0.11}}, "ground_state": {"method": "r²SCAN", "program": "our DFT code", "energy_above_hull_meV_per_atom": 73, "magnetic_order": "antiferromagnetic", "kind_of_order_is_decided_in_this_method": false}, "notes_on_the_results": {"notes": ["Within 1.5 eV of the Fermi level the density of states, per eV and atom and averaged over about 0.1 eV, is highest (2.17) at +0.65 eV. It stays above half of that from +0.12 to +1.08 eV. Within 1.5 eV of the Fermi level it is lowest (0.12) at −0.60 eV.", "The remaining notes are on the crystal's structure and ground state.", "The magnetic order is undecided, since the lowest states are too close to rank with confidence."]}, "run_times": {"this_property": ["Our DFT code, r²SCAN single point with density of states (8 atoms, 9×9×9 k-mesh, 17×17×17 k-mesh for the density of states, spin-polarised): 82 s on 16 vCPUs (AMD EPYC)."]}}